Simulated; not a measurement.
{"reaction": "BF3(NHMe2) → BF3 + HNMe2", "what": "Loss of NHMe2 from (dimethylamine)trifluoroboron as a neutral molecule, in the gas", "ligands": {"NHMe2": "dimethylamine"}, "about": "Each species is calculated as one uncharged molecule in vacuum, in its lowest form found, whatever its form in a real solid, liquid or vapour. Molecules are chosen to fill series, and some have never been made.", "series": ["Loss of NHMe2 from MF3(NHMe2) as a neutral molecule, in the gas", "Loss of L from BF3L as a neutral molecule, in the gas", "Loss of NHMe2 from B(NHMe2)Z3 as a neutral molecule, in the gas"], "method": {"program": "The DFT code, in Gaussian basis sets, with all electrons and scalar relativity (X2C).", "structures": "Shapes, conformers and spins were searched with the learned potential OrbMol-v2. The lowest few of each spin were then relaxed in PBE0-D3(BJ), which also gave the harmonic vibrations. That used x2c-TZVPPall on C and H, and the energies' basis on other atoms.", "energies": "Single points on those structures, each with a search for lower electronic states, in x2c-TZVPPall (quadruple zeta from K on) with added diffuse functions, and with no counterpoise correction. Open shells are unrestricted, and so is a singlet where that lowers it. Each species has the spin that is lowest in ωB97M-V, which is the main method. ωB97M(2) is a double hybrid.", "CCSD(T)": "On restricted Hartree–Fock orbitals, in x2c-TZVPPall, plus MP2's change on going to x2c-QZVPPall with added diffuse functions. Hf to Hg instead have cc-pwCVTZ-PP and cc-pwCVQZ-PP, with core potentials. The valence is correlated, with any shells just under it, and the rest is frozen. It isn't extrapolated to a complete basis.", "thermal_terms": "An ideal gas at 1 bar, of rigid rotors with PBE0-D3(BJ)'s unscaled harmonic vibrations. The entropy of modes under about 100 cm⁻¹ is damped by Grimme's formula. Only one conformer counts, so entropies and free energies of floppy molecules are rough. All the methods share these terms, and the spin–orbit shift.", "charges_and_bond_orders": "Intrinsic charges and spin populations come from the DFT code's own form of intrinsic atomic orbitals, and bond orders are Wiberg–Mayer indices in similar orbitals.", "spin_orbit_coupling": "Only degenerate radicals' first-order lowering is counted, from their PBE0 orbitals, or for a free atom from the DFT code's built-in PBE atom."}, "check_against_measurements": "On 25 measured binding enthalpies of neutral ligands (mostly CO on transition metals, and amines and ethers on group 13), ωB97M-V is off by a mean of 13 kJ/mol (12%), and misses the marks that were set beforehand. Its changes between like molecules are 52% off, and 23 of the 27 clear ones have the right sign. The other methods' mean errors are PBE0-D3(BJ) 14% (a miss), r²SCAN-D4 17% (a miss), ωB97M(2) 27% (a miss), CCSD(T) 9.9% on 18. CCSD(T)'s leaves out 2 cases with a free Cu atom or opposed spins, withheld by a rule made after this check showed that such values can be far off.", "check_of_the_search": "Of 139 random reactions that were searched again, with 2.5 times the effort and other random starts, 0 of 263 species and 2 of 32 saddles came out over 4 kJ/mol lower. The largest fall in a barrier was 41 kJ/mol (13%). The reaction enthalpies moved by a mean of 0.1 kJ/mol (0.04%). That leaves out 1 whose repeat hadn't ended.", "products_less_reactants": {"enthalpy_at_298_K_kJ_per_mol": {"ωB97M-V": 118.4, "PBE0-D3(BJ)": 116.5, "r²SCAN-D4": 119.9, "ωB97M(2)": 119.7, "CCSD(T)": 119.3}, "agreement": "The 5 values agree on its sign. They span 3 kJ/mol, or 3% of ωB97M-V's.", "its_parts_kJ_per_mol": {"ωB97M-V electronic energy": 128.2, "spin–orbit shift": 0.0, "PBE0-D3(BJ) zero-point energy": -12.3, "heating to 298 K": 2.5}, "PBE0-D3(BJ)_entropy_at_298_K_J_per_mol_K": 169, "ωB97M-V_Gibbs_energy_at_1_bar_kJ_per_mol": {"298 K": 68, "500 K": 34, "700 K": 0}, "D3(BJ)_dispersion's_part_of_PBE0's_value_kJ_per_mol": 9.7}, "the_broken_bond_in_PBE0-D3(BJ)": {"ligand": "NHMe2", "distances_Å": {"B–N": 1.656}, "bond_order": 0.61, "relaxed_force_constant_N_per_m": 172, "ligand's_intrinsic_charge_e": 0.44, "ligand's_Bader_charge_e": 0.12, "electronic_energy_to_part_the_unrelaxed_fragments_kJ_per_mol": 243, "their_relaxation_afterwards_kJ_per_mol": {"the rest": -111, "the ligand": -5}}, "ceilings_on_the_rate": {"method": "A rough ceiling, as no path was searched: the equilibrium constant, times the rate at which the two products would rejoin if every collision of hard spheres 5 Å across did so, and at most kT/h. A barrier to rejoining, a change of spin or the need to line up makes the real rate lower, perhaps by powers of ten. It's the forward rate alone, in the high-pressure limit, so a small molecule at a reactor's pressure can be far slower, and a surface far faster. The rates aren't checked against measurements, and an error of 10 kJ/mol changes one 8-fold at 300 °C. The methods share their entropies, whose error can be tenfold too, and isn't in the spread.", "200 °C": {"log10_of_the_rate_per_s": {"ωB97M-V": 5.7, "PBE0-D3(BJ)": 5.9, "r²SCAN-D4": 5.5, "ωB97M(2)": 5.5, "CCSD(T)": 5.6}, "spread_across_methods_in_powers_of_ten": 0.4, "in_ωB97M-V": {"set_by": "the products' parting", "ΔH_kJ_per_mol": 117, "log10_of_the_prefactor_of_exp(−ΔH/RT)_per_s": 18.5}}, "300 °C": {"log10_of_the_rate_per_s": {"ωB97M-V": 7.9, "PBE0-D3(BJ)": 8.1, "r²SCAN-D4": 7.7, "ωB97M(2)": 7.8, "CCSD(T)": 7.8}, "spread_across_methods_in_powers_of_ten": 0.3, "in_ωB97M-V": {"set_by": "the products' parting", "ΔH_kJ_per_mol": 115, "log10_of_the_prefactor_of_exp(−ΔH/RT)_per_s": 18.4}}, "400 °C": {"log10_of_the_rate_per_s": {"ωB97M-V": 9.4, "PBE0-D3(BJ)": 9.6, "r²SCAN-D4": 9.3, "ωB97M(2)": 9.3, "CCSD(T)": 9.4}, "spread_across_methods_in_powers_of_ten": 0.3, "in_ωB97M-V": {"set_by": "the products' parting", "ΔH_kJ_per_mol": 114, "log10_of_the_prefactor_of_exp(−ΔH/RT)_per_s": 18.3}}}, "species": [{"species": "BF3(NHMe2)", "name": "(dimethylamine)trifluoroboron", "formula": "C2H7BF3N", "spin": "singlet", "starts_relaxed": {"by the learned potential": 32, "by DFT, until clearly higher": 1}, "in_PBE0-D3(BJ)": {"bonds_to_the_centre": [{"ligand": "F", "count": 3, "distances_Å": {"B–F": 1.373}, "bond_order": 0.82, "relaxed_force_constant_N_per_m": 488, "ligand's_intrinsic_charge_e": -0.43}, {"ligand": "NHMe2", "count": 1, "distances_Å": {"B–N": 1.656}, "bond_order": 0.61, "relaxed_force_constant_N_per_m": 172, "ligand's_intrinsic_charge_e": 0.44}], "angles_degrees": {"F–B–F": [113, 114], "F–B–N": [105, 106]}, "centre's_charge_e": {"intrinsic": 0.87, "Bader": 2.44}, "dipole_moment_D": 6.18, "highest_filled_level_eV": -9.72, "orbital_gap_eV": 9.13, "zero_point_energy_kJ_per_mol": 288.2, "entropy_at_298_K_J_per_mol_K": 357, "strongest_harmonic_infrared_bands_[cm⁻¹,km/mol]": [[692, 82], [904, 326], [1221, 297], [1236, 206], [1325, 103]], "atoms_Å": "B 0.000 0.000 0.000; F 0.236 -1.232 -0.557; F -0.887 0.768 -0.715; F -0.289 -0.048 1.343; C 1.852 1.024 -1.491; N 1.438 0.815 -0.094; C 2.488 0.156 0.698; H 2.006 0.049 -1.949; H 2.777 1.601 -1.533; H 1.058 1.543 -2.021; H 1.240 1.721 0.323; H 2.146 0.057 1.725; H 2.655 -0.836 0.283; H 3.414 0.731 0.660"}}, {"species": "BF3", "name": "boron trifluoride", "formula": "BF3", "spin": "singlet", "starts_relaxed": {"by the learned potential": 16, "by DFT, until clearly higher": 3}, "in_PBE0-D3(BJ)": {"bonds_to_the_centre": [{"ligand": "F", "count": 3, "distances_Å": {"B–F": 1.311}, "bond_order": 0.97, "relaxed_force_constant_N_per_m": 722, "ligand's_intrinsic_charge_e": -0.36}], "angles_degrees": {"F–B–F": [120]}, "centre's_charge_e": {"intrinsic": 1.07, "Bader": 2.48}, "dipole_moment_D": 0.0, "highest_filled_level_eV": -12.24, "orbital_gap_eV": 11.96, "zero_point_energy_kJ_per_mol": 32.9, "entropy_at_298_K_J_per_mol_K": 255, "strongest_harmonic_infrared_bands_[cm⁻¹,km/mol]": [[474, 25], [690, 97], [1481, 890]], "atoms_Å": "B 0.000 0.000 0.000; F -0.401 -1.175 -0.421; F -0.479 1.091 -0.547; F 0.880 0.084 0.968"}}, {"species": "HNMe2", "name": "dimethylamine", "formula": "C2H7N", "smiles": "CNC", "spin": "singlet"}], "run_times": ["search over shapes, conformers and spins, with the learned potential OrbMol-v2, 3 runs (4 to 14 atoms): 10 to 42 s each on 4 vCPUs (AMD EPYC).", "PBE0-D3(BJ) relaxations and vibrations, in the DFT code, 3 runs (4 to 14 atoms): 16 to 140 s each on 4 vCPUs (AMD EPYC).", "single points in four functionals, with PBE0's charges and bond orders, in the DFT code, 3 runs (4 to 14 atoms): 11 to 113 s each on 4 vCPUs (AMD EPYC).", "CCSD(T) in a triple-zeta basis, and MP2 in a quadruple-zeta one, in the DFT code (14 atoms): 96 s on 16 vCPUs (AMD EPYC).", "CCSD(T) in a triple-zeta basis, and MP2 in a quadruple-zeta one, in the DFT code (4 atoms): 6 s on 4 vCPUs (AMD EPYC).", "CCSD(T) in a triple-zeta basis, and MP2 in a quadruple-zeta one, in the DFT code (10 atoms): 11 s on 8 vCPUs (AMD EPYC).", "PBE0-D3(BJ) single points of the two unrelaxed fragments, in the DFT code (4 atoms): 7 s on 4 vCPUs (AMD EPYC)."]}